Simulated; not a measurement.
{"formula": "LaCeMn2Sb2O2", "space_group": "P4mm", "property": "magnetic ground state among collinear orders", "method": {"name": "r²SCAN", "program": "dft", "known_error": "On compounds of Ce, Yb and the actinides in our tests, it told rightly whether a magnet has a net moment or is an antiferromagnet in 29 of 41, and gave moments to 30 of 43 that have no magnetic order. Its competing phases and elements may have used any of our builds. Put on one zero, their energies agreed within 0.13 meV per atom in nine of ten, but about one magnetic run in fifty ended in another state."}, "notes": ["The moments are spins alone, and a site's is that within a sphere whose radius is about 0.4 of its atom's shortest bond.", "The values with spin–orbit coupling rest on a further run, with no atom moved and the spins started along c. All the others leave it out. A small change in Ce's spin doesn't show that the coupling matters little.", "r²SCAN leaves the 4f electron of trivalent Ce at the Fermi level, which can make an insulator a metal. A partly filled 4f shell has several states in r²SCAN, and a calculation can end in one that is up to 0.1 eV per atom above the lowest.", "Beside the open 4f shell of trivalent Ce, Eu or Yb, the gap in r²SCAN usually opens at the 4f levels, and was 4 to 8 times too narrow in our tests on five oxides.", "The moment on Ce is the spin alone, without the orbital moment, which opposes the spin and is usually larger."], "caution": "Some of these results are doubtful; see the notes after them.", "structure": {"cell": {"a": 4.229, "c": 9.557}, "sites": [["La", "1a", 0, 0, 0], ["Ce", "1b", 0.5, 0.5, 0.2368], ["Mn", "2c", 0.5, 0, 0.6168], ["Sb", "1a", 0, 0, 0.4375], ["Sb", "1b", 0.5, 0.5, 0.7965], ["O", "2c", 0.5, 0, 0.1206]], "relaxed_in": "r²SCAN", "starting_structure": "a calculated one from the Open Quantum Materials Database"}, "values": {"magnetic_order": "ferrimagnetic", "kind_of_order_is_decided_in_this_method": false, "net_moment_μB_per_formula_unit": 1.0, "magnetisation_T": 0.068, "site_moments_μB": {"Ce": 0.93, "Mn": [4.06, -4.06]}, "with_spin_orbit": {"sizes_of_spin_moments_μB": {"Ce": 0.91, "Mn": 4.06}, "net_spin_moment_μB_per_formula_unit": 0.99}, "without_it_on_the_same_k_points": {"sizes_of_spin_moments_μB": {"Ce": 0.93, "Mn": 4.06}, "net_spin_moment_μB_per_formula_unit": 1.0}, "list_of_orders": [{"order": "the ground state's order (spins opposed in all of the Mn–Mn pairs at 3.00 Å, half of the Ce–Mn pairs at 4.25 Å and half at 6.24 Å)", "energy_meV_per_magnetic_atom": -240}, {"order": "spins opposed in half of the Mn–Mn pairs at 3.00 Å, half of the Ce–Mn pairs at 4.25 Å and half at 6.24 Å", "energy_meV_per_magnetic_atom": -195}, {"order": "spins opposed in half of the Mn–Mn pairs at 3.00 Å, 3/4 of the Ce–Mn pairs at 4.25 Å and 1/4 at 6.24 Å", "energy_meV_per_magnetic_atom": -165}, {"order": "parallel spins", "energy_meV_per_magnetic_atom": 0}, {"order": "Ce opposed to Mn (spins opposed in none of the Mn–Mn pairs at 3.00 Å, all of the Ce–Mn pairs at 4.25 Å and all at 6.24 Å)", "energy_meV_per_magnetic_atom": 40}]}, "ground_state": {"method": "r²SCAN", "program": "dft", "energy_above_hull_meV_per_atom": 0}, "notes_on_the_results": {"notes": ["By their coarse meshes of k-points, the list's energies can be several meV off.", "The magnetic order is undecided, since most of the net moment is that of Ce spins, alone or in chains or layers, on which the other spins' couplings largely cancel, and no order was obtained that differs only in that these alternate. The values are for the one that ends lowest. Mn spins are opposed in all of the Mn–Mn pairs at 2.99 Å and in none at 4.23 Å.", "This is the lowest state found from seven collinear starts. The list's distances and energies, per Ce or Mn atom, are from rougher runs with fewer k-points, on the structure relaxed from parallel spins. With the two compared states relaxed and with the full k-points, this state lies 221 meV per Ce or Mn atom below parallel spins. The list leaves out further states, from −10.6 up.", "In its magnetic order, a distortion shifts atoms by up to 0.01 Å, which is averaged out in the structure that is given."]}}